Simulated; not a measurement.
{"formula": "PbInSe2", "space_group": "Cm", "property": "relaxed structure and formation energy", "method": {"name": "r²SCAN+rVV10", "program": "dft"}, "notes": ["A learned potential took the relaxation's first steps, and DFT finished it. No distortion of lower symmetry was looked for, except any that an order of spins or orbitals brings, so the crystal may be unstable against one.", "The values with spin–orbit coupling rest on a further run, with no atom moved. All the others leave it out. In our tests on four compounds of Pb, formation energies lay 0.12 eV per atom below measured enthalpies on average without the coupling, and 0.03 below with it.", "The hull is built from a list of measured and predicted phases of these elements, in the same method. Most of those were relaxed by a learned potential and then loosely by DFT, which in a few left the potential's cell as it was.", "Without spin–orbit coupling, which lowers free atoms of Tl, Pb, Bi and Po, the cohesive energy is too high.", "A label such as Pb1 counts that element's sites, in the structure's order.", "The formation energy is relative to fcc Pb, fcc In and trigonal Se.", "Our list of phases has no other structure of this formula, so none was compared.", "Its two gaps alone don't show whether spin–orbit coupling has inverted the bands.", "Without spin–orbit coupling, the gap in r²SCAN+rVV10 of a compound of Pb, Bi or Po can be far wider than the real one, as it is in PbTe and Bi₂Te₃.", "With spin–orbit coupling a gap in r²SCAN+rVV10 is usually too narrow, unless the bands are inverted, so it needn't be nearer the real one than the gap without."], "caution": "Some of these results are doubtful; see the notes after them.", "structure": {"cell": {"a": 14.584, "b": 4.182, "c": 9.983, "beta": 129.58}, "sites": [["Pb", "2a", 0, 0, 0], ["Pb", "2a", 0.4095, 0, 0.3773], ["In", "2a", 0.1639, 0, 0.7858], ["In", "2a", 0.7892, 0, 0.6046], ["Se", "2a", 0.1263, 0, 0.4946], ["Se", "2a", 0.3863, 0, 0.0497], ["Se", "2a", 0.5498, 0, 0.7779], ["Se", "2a", 0.7461, 0, 0.3011]], "relaxed_in": "r²SCAN+rVV10", "before_relaxation": {"source": "a calculated one from the Alexandria database", "space_group": "Cm", "cell": {"a": 14.719, "b": 4.242, "c": 10.198, "beta": 129.74}, "sites": [["Pb", "2a", 0, 0, 0], ["Pb", "2a", 0.4084, 0, 0.3754], ["In", "2a", 0.1623, 0, 0.7831], ["In", "2a", 0.7893, 0, 0.603], ["Se", "2a", 0.1246, 0, 0.4951], ["Se", "2a", 0.386, 0, 0.048], ["Se", "2a", 0.5456, 0, 0.7708], ["Se", "2a", 0.7436, 0, 0.2992]]}}, "values": {"formation_energy_eV_per_atom": -0.615, "energy_above_hull_meV_per_atom": 46, "cohesive_energy_eV_per_atom": 3.4, "band_gap_eV": 0.6, "gap_is_direct": true, "least_direct_gap_eV": 0.6, "density_g_per_cm3": 6.79, "volume_Å3_per_atom": 29.33, "magnetic_order": "none", "formation_energy_with_spin_orbit_eV_per_atom": -0.572, "band_gap_with_spin_orbit_eV": 0.43, "least_direct_gap_with_spin_orbit_eV": 0.52, "dimensions_of_bonding": 3, "is_polar": true, "nearest_neighbours_Å": {"In–Se": 2.56, "Pb–Se": 2.88}, "neighbours": {"Pb1": "6 Se (2 at 2.90, 2 at 3.44 and 2 at 3.54 Å) and 1 In at 3.09 Å [1 more Se at 4.02 Å]", "Pb2": "6 Se at 2.88 to 3.32 Å [PbSe₆ octahedron, uneven bonds, angles 78 to 102°]", "In1": "4 Se (1 at 2.56, 1 at 2.59 and 2 at 2.64 Å) [InSe₄ tetrahedron, angles 105 to 113°]", "In2": "3 Se (1 at 2.67 and 2 at 2.81 Å) and 1 Pb at 3.09 Å [InSe₃, with angles of 92 and 96°]", "Se1": "3 In (1 at 2.59 and 2 at 2.81 Å) and 2 Pb at 3.32 Å", "Se2": "1 In at 2.56 Å and 3 Pb (2 at 2.90 and 1 at 3.07 Å)", "Se3": "2 In at 2.64 Å (105° apart) and 3 Pb (1 at 3.12 and 2 at 3.44 Å)", "Se4": "1 In at 2.67 Å and 4 Pb (2 at 2.88 and 2 at 3.54 Å)"}, "shortest_distances_of_other_pairs_Å": {"In–In": 3.9}, "lowest_mixture_of_other_formulas": [{"formula": "InSe", "space_group": "R3m", "share_of_atoms": 0.5, "formation_energy_eV_per_atom": -0.654, "structure_is_from": "the Materials Project"}, {"formula": "PbSe", "space_group": "Fm-3m", "share_of_atoms": 0.5, "formation_energy_eV_per_atom": -0.669, "structure_is_from": "the Materials Project"}], "energy_above_that_mixture_meV_per_atom": 46}, "notes_on_the_results": {"notes": ["With a gap as narrow as this crystal's, r²SCAN+rVV10 can put the wrong valley lowest, as it does in Ge.", "Through its 6 Se, Pb1 shares faces with 2 Pb, edges with 1 Pb and 1 In, and corners with 6 Pb (Pb–Se–Pb 120 to 151°) and 6 In. Through its 6 Se, Pb2 shares edges with 3 Pb and 3 In, and corners with 6 Pb (Pb–Se–Pb 120 to 151°) and 5 In. Through its 4 Se, In1 shares edges with 3 Pb, and corners with 5 Pb and 4 In (In–Se–In 92 to 105°). Through its 3 Se, In2 shares an edge with 1 Pb, and corners with 6 Pb and 4 In (In–Se–In 92 to 96°).", "No moments survive from a start with parallel spins.", "The band gap is direct, at the zone-boundary point k = (1, 0, −0.5). Here k is in the reciprocal axes of the conventional cell."], "on_the_method": {"known_error": "On compounds with a large volume per atom in our tests, it missed measured formation enthalpies by 0.06 eV per atom and volumes by 1.7% on average. Its competing phases and elements may have used any of our builds. Put on one zero, their energies agreed within 0.13 meV per atom in nine of ten, but about one magnetic run in fifty ended in another state."}}, "run_times": {"relaxation_and_ground_state": ["The learned potential PET-MAD, first guess at the structure, which DFT may not use (8 atoms): 19 s on 4 vCPUs (AMD EPYC).", "r²SCAN+rVV10 single point, 2 runs (8 atoms): 6 s (60 k-points) and 10 s (40 k-points, spin-polarised) on 4 vCPUs (AMD EPYC).", "r²SCAN+rVV10 relaxation, 2 runs (8 atoms): 9 s (81 k-points, 9 steps) and 19 s (180 k-points, 5 steps) on 16 vCPUs.", "r²SCAN+rVV10 single point with band energies (8 atoms, 120 k-points, bands at 170 k-points): 10 s on 16 vCPUs (AMD EPYC).", "r²SCAN+rVV10 single point with band energies (8 atoms, 120 k-points, bands at 17 k-points): 9 s on 4 vCPUs (AMD EPYC).", "r²SCAN+rVV10+SOC single point with band energies, 2 runs (8 atoms, 60 k-points): 11 s (bands at 12 k-points) and 12 s (with a search for the band edges over many further k-points) on 16 vCPUs (AMD EPYC).", "Together these used 19 vCPU-minutes."]}}